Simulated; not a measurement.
{"formula": "W3MoS8", "space_group": "P-6m2", "property": "quasiparticle band gap", "method": {"name": "G₀W₀ from r²SCAN, without phonons or spin–orbit coupling, but for the values that name the coupling", "program": "dft", "known_error": "In our tests on nine chalcogenides, nitrides and silicides of early transition metals, G₀W₀ from r²SCAN missed the measured gap by 0.15 eV on average, and was usually too wide."}, "notes": ["For the gap with spin–orbit coupling, each band edge is moved as the coupling moves it in r²SCAN.", "The DFT code gives the quasiparticle levels, and our own scripts extrapolate them in plane waves and k-points and interpolate them onto a denser mesh of k-points."], "values": {"band_gap_eV": 1.41, "gap_type": "indirect", "valence_top_at": "Γ", "conduction_bottom_at": "K", "least_direct_gap_eV": 1.98, "least_direct_gap_at": "K", "numerical_error_eV": 0.06, "quasiparticle_weight_at_valence_top": 0.76, "quasiparticle_weight_at_conduction_bottom": 0.74, "gap_between_the_same_states_in_r²SCAN_eV": 0.95, "gap_between_the_same_states_with_bare_exchange_eV": 5.7, "band_gap_with_spin_orbit_eV": 1.39, "least_direct_gap_with_spin_orbit_eV": 1.8}, "measured": ["Measured on Mo0.25W0.75S2 (alloy, P63/mmc): band gap 2.27 eV (1 layer, 300 K, scanning tunnelling spectroscopy).", "Measured on Mo0.25W0.75S2 (alloy, P63/mmc): optical gap 1.9 eV (1 layer, reflectance contrast at room temperature)."], "structure": {"cell": {"a": 3.171, "c": 24.954}, "sites": [["W", "1a", 0, 0, 0], ["W", "2h", "1/3", "2/3", 0.2503], ["Mo", "1b", 0, 0, 0.5], ["S", "2g", 0, 0, 0.1876], ["S", "2g", 0, 0, 0.3129], ["S", "2h", "1/3", "2/3", 0.0626], ["S", "2h", "1/3", "2/3", 0.4376]], "relaxed_in": "r²SCAN+rVV10", "starting_structure": "a calculated one from the Alexandria database"}, "ground_state": {"method": "r²SCAN+rVV10", "program": "dft", "energy_above_hull_meV_per_atom": 0, "band_gap_eV": 0.95, "band_gap_with_spin_orbit_eV": 0.93, "magnetic_order": "none"}, "notes_on_the_results": {"notes": ["G₀W₀ starts from r²SCAN without rVV10, whose gap on this structure is 0.95 eV.", "On 162 k-points, with the screening and the empty bands cut off at 100 eV, G₀W₀'s gap is an unconverged 1.45 eV. Extrapolating the mesh, from 49 and 162 points, changes that by 0.00 eV. Extrapolating the basis, by runs with harder PAW files and cutoffs of up to 260 eV on a coarser mesh, and by a remainder that is fitted to higher cutoffs in small cells, changes it by −0.04 eV. The numerical error is about ±0.06 eV, mostly from the basis.", "Spin–orbit coupling changes r²SCAN's gap by under 0.02 eV.", "The remaining notes are on the crystal's structure and ground state.", "The crystal's relaxation began in space group P3m1 with 12 atoms in the primitive cell, and ended within 0.03 Å of the higher symmetry of space group P-6m2."]}, "run_times": {"this_property": ["G₀W₀@r²SCAN quasiparticle energies with their ground state, 4 runs (12 atoms): from 17 s (9 k-points, 545 bands, 100 eV screening cutoff) to 2.4 min (49 k-points, 545 bands, 100 eV screening cutoff) on 4 vCPUs (AMD EPYC), summing to 4.6 min.", "G₀W₀@r²SCAN quasiparticle energies with their ground state (12 atoms, 162 k-points, 545 bands, 100 eV screening cutoff): 2.1 min on 60 vCPUs (Intel Xeon).", "G₀W₀@r²SCAN quasiparticle energies with their ground state (12 atoms, 9 k-points, 2,141 bands, 260 eV screening cutoff): 90 s on 16 vCPUs (Intel Xeon).", "r²SCAN+rVV10 single point with band energies, 2 runs (12 atoms, 200 k-points): 14 s (bands at 1 k-point) and 30 s (bands at 28 k-points) on 4 vCPUs (AMD EPYC).", "r²SCAN single point, 2 runs (12 atoms): 5 s (49 k-points) and 11 s (288 k-points) on 4 vCPUs (AMD EPYC).", "r²SCAN single point with band energies (12 atoms, 200 k-points, bands at 91 k-points): 14 s on 16 vCPUs (AMD EPYC).", "r²SCAN single point with band energies, 2 runs (12 atoms, 200 k-points): 11 s (bands at 13 k-points) and 15 s (bands at 2 k-points) on 4 vCPUs (AMD EPYC).", "r²SCAN+SOC single point with band energies (12 atoms, 162 k-points, with a search for the band edges over many further k-points): 35 s on 16 vCPUs (AMD EPYC).", "Together these used 3.1 vCPU-hours."]}}